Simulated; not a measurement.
{"formula": "HoCoO3", "space_group": "Pnma", "property": "relaxed structure and ground state", "method": {"name": "BEEF-vdW", "program": "VASP 6.6.1", "in_general": "The crystal is relaxed with density functional theory in VASP, a plane-wave PAW code, using BEEF-vdW, a nonlocal van der Waals functional that was trained on molecules, solids and surfaces, with spin. DFT starts from a learned potential's guess (PET-MAD or PET-OMat) where that lies near the starting structure, and from the starting structure too where the guess goes far. A few collinear magnetic orders are tried wherever a moment survives, and the relaxation keeps the starting symmetry unless such an order lowers it. All this is at 0 K, for perfectly ordered crystals, without zero-point energy, spin–orbit coupling or a Hubbard U. VASP gives the energies, forces and stresses, and our own optimiser moves the atoms and the cell, with the stress corrected for the finite cutoff.", "caveats": ["Holding 4f in the core can leave false steps in formation energy against La and Lu, which keep it in the valence. We haven't measured them in BEEF-vdW. A frozen 4f shell overstates the lanthanides' contraction. In our r²SCAN tests against measured cells, insulators' volumes were typically 2% too large with Pr or Nd and 1 to 2% too small with Dy to Tm, against 0.5% too large with Y, La or Lu.", "Our PAW files hold the 4f electrons of Ho in the core, as those of a trivalent ion, so its 4f moments and levels are left out unless a method treats that shell by name."]}, "notes": ["Ho is calculated as trivalent, with its 4f electrons held in the core, so their moment and levels are left out.", "Holding 4f in the core can leave false steps in formation energy against La and Lu, which keep it in the valence. We haven't measured them in BEEF-vdW. A frozen 4f shell overstates the lanthanides' contraction. In our r²SCAN tests against measured cells, insulators' volumes were typically 2% too large with Pr or Nd and 1 to 2% too small with Dy to Tm, against 0.5% too large with Y, La or Lu."], "values": {"volume_Å3_per_atom": 10.56, "density_g_per_cm3": 8.55, "formation_energy_eV_per_atom": -2.315, "band_gap_eV": 0.48, "least_direct_gap_eV": 0.48, "magnetic_order_without_4f_moments": "none"}, "structure": {"cell": {"a": 5.519, "b": 7.413, "c": 5.163}, "sites": [["Ho", "4c", 0.0761, 0.25, 0.4789], ["Co", "4a", 0, 0, 0], ["O", "4c", 0.4682, 0.25, 0.606], ["O", "8d", 0.197, 0.5524, 0.6898]], "relaxed_in": "BEEF-vdW", "starting_structure": "a measured one from the Crystallography Open Database", "before_relaxation": {"space_group": "Pnma", "cell": {"a": 5.416, "b": 7.375, "c": 5.144}, "sites": [["Ho", "4c", 0.068, 0.25, 0.482], ["Co", "4a", 0, 0, 0], ["O", "4c", 0.4747, 0.25, 0.5957], ["O", "8d", 0.1999, 0.5485, 0.6952]]}}, "measured": ["Measured at an unlisted temperature: a = 5.416 Å, b = 7.375 Å and c = 5.144 Å (Alonso et al., Journal of Materials Chemistry 16, 1555, 2006; COD 7221402). The relaxed volume is 2.8% larger. In the measured cell, the relaxed fractional coordinates put every atom within 0.07 Å of its measured place."], "notes_on_the_results": {"notes": ["Relaxed HoCoO₃: space group Pnma, 20 atoms in the primitive cell, 10.56 Å³ per atom, 8.55 g/cm³", "Neighbours: Ho has 8 O at 2.22 to 2.58 Å [1 more O at 3.08 Å]. Co has 6 O (2 at 1.94, 2 at 1.97 and 2 at 1.98 Å) [CoO₆ octahedron]. O1 has 2 Co at 1.94 Å (146° apart) and 2 Ho at 2.22 and 2.26 Å. O2 has 2 Co at 1.97 and 1.98 Å (146° apart) and 3 Ho (1 at 2.28, 1 at 2.44 and 1 at 2.58 Å). The shortest Ho–Co distance is 2.99 Å, Ho–Ho 3.63 Å and Co–Co 3.71 Å.", "Formation energy: −2.315 eV per atom, from hcp Ho (space group P6_3/mmc), ferromagnetic hcp Co (space group P6_3/mmc) and O₂ molecules.", "Magnetism: no moments. No lower state came from starting with parallel or opposed spins. Ho's 4f moment is left out, since its 4f electrons are held in the core.", "Band gap (BEEF-vdW): 0.48 eV, direct, at Γ."]}, "run_times": {"this_calculation": ["VASP, BEEF-vdW single point, 11 runs: from 60 s (20 atoms, 54 k-points, light settings) to 94 min (40 atoms, 32 k-points, spin-polarised, light settings) on 32 vCPUs, summing to 2.3 h.", "The learned potential PET-OMat, finite-difference Hessian to precondition DFT's relaxation, 3 runs (20 atoms): 8 to 11 s each on 4 vCPUs (Intel Xeon), summing to 29 s.", "VASP, BEEF-vdW relaxation, 3 runs (20 atoms): from 6.5 min (54 k-points, 4 steps) to 51 min (90 k-points, spin-polarised, 12 steps) on 32 vCPUs, summing to 89 min.", "VASP, BEEF-vdW single point with band energies (20 atoms, 96 k-points, bands at 150 k-points): 5.5 min on 32 vCPUs (Intel Xeon).", "Together these used 123 vCPU-hours."]}}